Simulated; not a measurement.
{"formula": "Sr2Os3B5", "space_group": "C2", "property": "relaxed structure and formation energy", "method": {"name": "r²SCAN", "program": "our DFT code", "known_error": "On alloys and other crystals with few anions or none in our tests, it missed measured formation enthalpies by 0.05 eV per atom and volumes by 1.5% on average. Its competing phases and elements may have used any of our builds. Put on one zero, their energies agreed within 0.13 meV per atom in nine of ten, but about one magnetic run in fifty ended in another state."}, "notes": ["A learned potential took the relaxation's first steps, and DFT finished it. No distortion of lower symmetry was looked for, except any that an order of spins or orbitals brings, so the crystal may be unstable against one.", "The values with spin–orbit coupling rest on a further run, with no atom moved. All the others leave it out. In our tests on six compounds, our DFT code and VASP differed by 0.01 eV per atom on average in the coupling's effect on the formation energy.", "The hull is built from a list of measured and predicted phases of these elements, in the same method. Most of those were relaxed by a learned potential and then loosely by DFT, which in a few left the potential's cell as it was.", "In our tests the cohesive energies of 22 transition metals missed by 0.4 eV per atom on average, and a compound carries its elements' errors in proportion.", "The states at the Fermi level are averaged over about 0.1 eV.", "A label such as Os1 counts that element's sites, in the structure's order.", "Our list of phases has no other structure of this formula, so none was compared."], "structure": {"cell": {"a": 10.841, "b": 4.087, "c": 7.984, "beta": 124.19}, "sites": [["Sr", "4c", 0.1636, 0, 0.7694], ["Os", "2a", 0, 0.7771, 0], ["Os", "4c", 0.1349, 0.5102, 0.4069], ["B", "2b", 0, 0.5017, 0.5], ["B", "4c", 0.0339, 0.2721, 0.1228], ["B", "4c", 0.1467, 0.9916, 0.3143]], "relaxed_in": "r²SCAN", "before_relaxation": {"source": "a calculated one, made by putting other elements into a structure from the Materials Project or the Crystallography Open Database and relaxing it with the learned potential PET-OMat", "space_group": "C2", "cell": {"a": 10.897, "b": 4.115, "c": 8.004, "beta": 124.45}, "sites": [["Sr", "4c", 0.1651, 0, 0.7696], ["Os", "2a", 0, 0.7886, 0], ["Os", "4c", 0.1355, 0.5139, 0.4085], ["B", "2b", 0, 0.5058, 0.5], ["B", "4c", 0.0321, 0.2811, 0.1234], ["B", "4c", 0.1414, 0.9982, 0.3166]]}}, "values": {"formation_energy_eV_per_atom": -0.383, "energy_above_hull_meV_per_atom": 0, "cohesive_energy_eV_per_atom": 6.27, "band_gap_eV": 0.0, "states_at_fermi_level_per_eV_per_atom": 0.34, "unenhanced_sommerfeld_coefficient_mJ_per_K2_per_mol_of_atoms": 0.79, "density_g_per_cm3": 9.08, "volume_Å3_per_atom": 14.63, "magnetic_order": "none", "formation_energy_with_spin_orbit_eV_per_atom": -0.372, "band_gap_with_spin_orbit_eV": 0.0, "states_at_fermi_level_with_spin_orbit_per_eV_per_atom": 0.34, "dimensions_of_bonding": 3, "is_polar": true, "nearest_neighbours_Å": {"B–B": 1.66, "Os–B": 1.98, "Sr–B": 2.76}, "neighbours": {"Sr": "7 B at 2.76 to 3.25 Å and 7 Os at 3.20 to 3.44 Å [2 more B at 3.49 to 3.53 Å]", "Os1": "6 B (2 at 2.19, 2 at 2.23 and 2 at 2.26 Å), 2 Os at 2.92 Å and 4 Sr (2 at 3.23 and 2 at 3.32 Å)", "Os2": "5 B at 1.98 to 2.27 Å, 3 Os (2 at 2.91 and 1 at 2.92 Å) and 1 Sr at 3.20 Å", "B1": "2 Os at 1.98 Å (178° apart) and 4 Sr (2 at 2.76 and 2 at 2.77 Å)", "B2": "2 B at 1.66 and 1.75 Å (131° apart), 3 Os (1 at 2.12, 1 at 2.19 and 1 at 2.23 Å) and 2 Sr at 2.94 and 3.03 Å", "B3": "1 B at 1.75 Å, 4 Os at 2.13 to 2.27 Å and 3 Sr (1 at 3.04, 1 at 3.20 and 1 at 3.25 Å)"}, "shortest_distances_of_other_pairs_Å": {"Sr–Sr": 3.67}, "lowest_mixture_of_other_formulas": [{"formula": "SrOs2B2", "space_group": "I4/mmm", "share_of_atoms": 0.75, "formation_energy_eV_per_atom": -0.302, "structure_is_from": "Alexandria"}, {"formula": "SrB6", "space_group": "Pm-3m", "share_of_atoms": 0.233, "formation_energy_eV_per_atom": -0.527, "structure_is_from": "the Materials Project"}, {"formula": "Sr", "share_of_atoms": 0.017}], "energy_above_that_mixture_meV_per_atom": -34}, "notes_on_the_results": {"notes": ["The formation energy is relative to fcc Sr (ferromagnetic in r²SCAN, unlike the real metal; the moments lower that metal by about 8 meV per Sr atom), hcp Os and α-rhombohedral B.", "The relaxed crystal is itself among the listed phases, one built by analogy with a form of Ca₂Os₃B₅.", "No lower state came from starting with parallel spins."]}, "run_times": {"relaxation_and_ground_state": ["Our DFT code, r²SCAN single point, 2 runs (10 atoms): 18 s (72 k-points, spin-polarised) and 21 s (240 k-points, light settings) on 4 vCPUs (Intel Xeon).", "Our DFT code, r²SCAN single point, 3 runs (10 atoms): from 9 s (240 k-points, spin-polarised, light settings) to 19 s (672 k-points) on 16 vCPUs (Intel Xeon), summing to 37 s.", "Our DFT code, r²SCAN relaxation (10 atoms, 288 k-points, 6 steps): 8 s on 16 vCPUs (AMD EPYC).", "Our DFT code, r²SCAN single point with band energies (10 atoms, 300 k-points, bands at 429 k-points): 18 s on 16 vCPUs (Intel Xeon).", "Our DFT code, r²SCAN single point with density of states (10 atoms, 144 k-points, 1,152-point k-mesh for the density of states): 24 s on 16 vCPUs (Intel Xeon).", "Our DFT code, r²SCAN+SOC single point with density of states (10 atoms, 144 k-points, 1,152-point k-mesh for the density of states): 49 s on 16 vCPUs (Intel Xeon).", "Together these used 39 vCPU-minutes."]}}